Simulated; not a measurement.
{"formula": "Ba2Nd2Cu2Ti2O11", "space_group": "P4/mmm", "property": "electronic permittivity and Born charges", "method": {"name": "HSE06 perturbation theory, with the ions held, on the structure from r²SCAN, in its magnetic order", "program": "our DFT code", "known_error": "In our tests of HSE06 on 15 magnetic insulators, beside four in which it gave no value or didn't finish, the electronic permittivity was typically 6% from the measured one, and no crystal's mean error was much over 10%, except in two compounds of Eu, whose values were 20 and 51% too high, but no tested crystal had 4f in the core."}, "notes": ["The indices and the reflectance, at normal incidence, hold well below the gap and above the vibrations, and the polarisability is by Clausius and Mossotti's relation. A single permittivity is a mean over directions, and the single index and the reflectance follow from the mean electronic permittivity. The principal indices are listed lowest first, and the birefringence is their spread.", "Tensors have x along a and y in the plane of a and b, and a Born tensor is that of the atom at its site's listed position, with a row for each direction of the field. An element's sites are numbered in the structure's order.", "The remaining notes are on the crystal's structure and ground state.", "Nd is calculated as trivalent, with its 4f electrons held in the core, so their moment and levels are left out. Its PAW file is pslibrary's, regenerated with an added f projector that was set by agreement with VASP.", "r²SCAN can choose the wrong magnetic order, or give one to a crystal that really has none."], "caution": "Some of these results are doubtful; see the notes after them.", "values": {"electronic_permittivity": 4.98, "refractive_index": 2.23, "principal_refractive_indices": [2.149, 2.27, 2.27], "birefringence": 0.121, "reflectance_below_the_gap": 0.145, "electronic_polarisability_Å3_per_formula_unit": 32.9, "electronic_permittivity_tensor": [[5.15, 0, 0], [0, 5.15, 0], [0, 0, 4.62]], "born_charges_e": [{"site": "Ba", "mean": 2.88, "tensor": [[2.79, 0, 0], [0, 2.79, 0], [0, 0, 3.07]]}, {"site": "Nd1", "mean": 4.04, "tensor": [[4.33, 0, 0], [0, 4.33, 0], [0, 0, 3.47]]}, {"site": "Nd2", "mean": 4.14, "tensor": [[3.91, 0, 0], [0, 3.91, 0], [0, 0, 4.61]]}, {"site": "Cu", "mean": 2.11, "tensor": [[2.48, 0, 0], [0, 2.48, 0], [0, 0, 1.37]]}, {"site": "Ti", "mean": 5.93, "tensor": [[6.14, 0, 0], [0, 6.14, 0], [0, 0, 5.52]]}, {"site": "O1", "mean": -2.97, "tensor": [[-2.44, 0, 0], [0, -2.44, 0], [0, 0, -4.03]]}, {"site": "O2", "mean": -2.73, "tensor": [[-2.06, 0, 0], [0, -2.06, 0], [0, 0, -4.06]]}, {"site": "O3", "mean": -2.96, "tensor": [[-4.99, 0, 0], [0, -2.13, 0], [0, 0, -1.77]]}, {"site": "O4", "mean": -2.44, "tensor": [[-2.88, 0, 0], [0, -2.24, 0], [0, 0, -2.19]]}]}, "structure": {"cell": {"a": 3.907, "c": 15.822}, "sites": [["Ba", "2g", 0, 0, 0.2665], ["Nd", "1a", 0, 0, 0], ["Nd", "1b", 0, 0, 0.5], ["Cu", "2h", 0.5, 0.5, 0.3929], ["Ti", "2h", 0.5, 0.5, 0.1265], ["O", "1c", 0.5, 0.5, 0], ["O", "2h", 0.5, 0.5, 0.243], ["O", "4i", 0, 0.5, 0.1134], ["O", "4i", 0, 0.5, 0.4032]], "relaxed_in": "r²SCAN", "starting_structure": "a measured one from the Crystallography Open Database"}, "ground_state": {"method": "r²SCAN", "program": "our DFT code", "energy_above_hull_meV_per_atom": 0, "magnetic_order_without_4f_moments": "antiferromagnetic"}, "notes_on_the_results": {"notes": ["Where the gap without exact exchange is narrow or closed, as it is here, HSE06's electronic permittivity can be far off.", "The structure's stability wasn't tested in HSE06. In r²SCAN a vibration at Γ is imaginary, at 75i cm⁻¹.", "The remaining notes are on the crystal's structure and ground state.", "Without a U, the gap in r²SCAN of a compound with moments on an open d shell can be several times too narrow."]}, "run_times": {"this_property": ["Our DFT code, HSE06 single point (38 atoms, 16 k-points, spin-polarised): 10 min on 16 vCPUs (AMD EPYC).", "Our DFT code, HSE06 DFPT permittivity and Born charges with their ground state (38 atoms, 16 k-points, spin-polarised): 29 min on 32 vCPUs (AMD EPYC).", "Together these used 18 vCPU-hours."]}}